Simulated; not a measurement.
{"formula": "TaBe3", "space_group": "R-3m", "property": "relaxed structure and formation energy", "method": {"name": "r²SCAN", "program": "dft", "known_error": "On alloys and other crystals with few anions or none in our tests, it missed measured formation enthalpies by 0.05 eV per atom and volumes by 1.5% on average. Its competing phases and elements may have used one too. Put on one zero, their energies agreed within 0.13 meV per atom in nine of ten, but about one magnetic run in fifty ended in another state."}, "notes": ["A learned potential took the relaxation's first steps, and DFT finished it. No distortion of lower symmetry was looked for, except any that an order of spins or orbitals brings, so the crystal may be unstable against one.", "The values with spin–orbit coupling rest on a further run, with no atom moved. All the others leave it out.", "The hull is built from a list of measured and predicted phases of these elements, in the same method. Most of those were relaxed by a learned potential and then loosely by DFT, which in a few left the potential's cell as it was.", "In our tests the cohesive energies of 22 transition metals missed by 0.4 eV per atom on average, and a compound carries its elements' errors in proportion.", "The states at the Fermi level are averaged over about 0.1 eV.", "A label such as Ta1 counts that element's sites, in the structure's order.", "The formation energy is relative to bcc Ta and hcp Be.", "Our list of phases has no other structure of this formula, so none was compared."], "values": {"formation_energy_eV_per_atom": -0.264, "energy_above_hull_meV_per_atom": 0, "cohesive_energy_eV_per_atom": 5.1, "band_gap_eV": 0.0, "states_at_fermi_level_per_eV_per_atom": 0.25, "unenhanced_sommerfeld_coefficient_mJ_per_K2_per_mol_of_atoms": 0.59, "density_g_per_cm3": 8.32, "volume_Å3_per_atom": 10.38, "magnetic_order": "none", "formation_energy_with_spin_orbit_eV_per_atom": -0.265, "band_gap_with_spin_orbit_eV": 0.0, "states_at_fermi_level_with_spin_orbit_per_eV_per_atom": 0.26, "dimensions_of_bonding": 3, "is_polar": false, "nearest_neighbours_Å": {"Be–Be": 2.14, "Ta–Be": 2.58}, "neighbours": {"Ta1": "18 Be (6 at 2.62 and 12 at 2.84 Å) and 2 Ta at 2.92 Å", "Ta2": "12 Be (6 at 2.58, 3 at 2.67 and 3 at 2.68 Å) and 4 Ta (3 at 2.85 and 1 at 2.92 Å)", "Be1": "6 Be at 2.23 Å and 6 Ta at 2.68 Å [icosahedron]", "Be2": "9 Be (3 at 2.14, 3 at 2.15 and 3 at 2.63 Å) and 3 Ta at 2.62 Å", "Be3": "7 Be at 2.14 to 2.32 Å and 5 Ta (2 at 2.58, 1 at 2.67 and 2 at 2.84 Å) [icosahedron]"}, "lowest_mixture_of_other_formulas": [{"formula": "TaBe2", "space_group": "P6/mmm", "share_of_atoms": 0.635, "formation_energy_eV_per_atom": -0.229, "structure_is_from": "OQMD"}, {"formula": "Ta2Be17", "space_group": "R-3m", "share_of_atoms": 0.365, "formation_energy_eV_per_atom": -0.196, "structure_is_from": "the Materials Project"}], "energy_above_that_mixture_meV_per_atom": -47}, "measured": ["Measured: density 8.345 g/cm³ (X-ray density)."], "structure": {"cell": {"a": 4.546, "c": 20.87}, "sites": [["Ta", "3a", 0, 0, 0], ["Ta", "6c", 0, 0, 0.1401], ["Be", "3b", 0, 0, 0.5], ["Be", "6c", 0, 0, 0.3345], ["Be", "18h", 0.1635, 0.8365, 0.2521]], "relaxed_in": "r²SCAN", "before_relaxation": {"source": "a calculated one from the Materials Project", "space_group": "R-3m", "cell": {"a": 4.55, "c": 20.901}, "sites": [["Ta", "3a", 0, 0, 0], ["Ta", "6c", 0, 0, 0.1401], ["Be", "3b", 0, 0, 0.5], ["Be", "6c", 0, 0, 0.3344], ["Be", "18h", 0.1639, 0.8361, 0.2523]]}}, "notes_on_the_results": {"notes": ["The relaxed crystal is itself among the listed phases, one from the Materials Project, and the Materials Project or the COD lists a sample in its space group.", "No moments survive from a start with parallel spins."]}, "run_times": {"relaxation_and_ground_state": ["The learned potential PET-MAD, first guess at the structure, which DFT may not use (12 atoms): 13 s on 4 vCPUs (Intel Xeon).", "r²SCAN single point, 4 runs (12 atoms): from 6 s (108 k-points, spin-polarised) to 12 s (864 k-points) on 4 vCPUs (AMD EPYC), summing to 33 s.", "r²SCAN relaxation (12 atoms, 320 k-points, 5 steps): 5 s on 16 vCPUs (AMD EPYC).", "r²SCAN single point with band energies (12 atoms, 392 k-points, bands at 196 k-points): 7 s on 16 vCPUs (AMD EPYC).", "r²SCAN single point with density of states (12 atoms, 196 k-points, 1,568-point k-mesh for the density of states): 5 s on 16 vCPUs (AMD EPYC).", "r²SCAN+SOC single point with density of states (12 atoms, 196 k-points, 1,568-point k-mesh for the density of states): 13 s on 16 vCPUs (AMD EPYC).", "Together these used 11 vCPU-minutes."]}}